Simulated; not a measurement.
{"formula": "BaSn6Te8", "space_group": "P-3", "property": "relaxed structure and formation energy", "method": {"name": "r²SCAN+rVV10", "program": "dft"}, "notes": ["A learned potential took the relaxation's first steps, and DFT finished it. No distortion of lower symmetry was looked for, except any that an order of spins or orbitals brings, so the crystal may be unstable against one.", "The values with spin–orbit coupling rest on a further run, with no atom moved. All the others leave it out.", "The hull is built from a list of measured and predicted phases of these elements, in the same method. Most of those were relaxed by a learned potential and then loosely by DFT, which in a few left the potential's cell as it was.", "The states at the Fermi level are averaged over about 0.1 eV.", "A label such as Te1 counts that element's sites, in the structure's order.", "The formation energy is relative to bcc Ba, grey Sn and trigonal Te.", "Our list of phases has no other structure of this formula, so none was compared."], "structure": {"cell": {"a": 11.253, "c": 4.619}, "sites": [["Ba", "1a", 0, 0, 0], ["Sn", "6g", 0.1355, 0.4688, 0.2186], ["Te", "2d", "1/3", "2/3", 0.7429], ["Te", "6g", 0.0306, 0.7194, 0.2664]], "relaxed_in": "r²SCAN+rVV10", "before_relaxation": {"source": "a calculated one from the Alexandria database", "space_group": "P-3", "cell": {"a": 11.346, "c": 4.69}, "sites": [["Ba", "1a", 0, 0, 0], ["Sn", "6g", 0.1366, 0.4706, 0.2263], ["Te", "2d", "1/3", "2/3", 0.7447], ["Te", "6g", 0.0287, 0.7173, 0.2626]]}}, "values": {"formation_energy_eV_per_atom": -0.421, "energy_above_hull_meV_per_atom": 101, "cohesive_energy_eV_per_atom": 3.29, "band_gap_eV": 0.0, "states_at_fermi_level_per_eV_per_atom": 0.47, "unenhanced_sommerfeld_coefficient_mJ_per_K2_per_mol_of_atoms": 1.11, "density_g_per_cm3": 6.13, "volume_Å3_per_atom": 33.77, "magnetic_order": "none", "formation_energy_with_spin_orbit_eV_per_atom": -0.413, "band_gap_with_spin_orbit_eV": 0.0, "states_at_fermi_level_with_spin_orbit_per_eV_per_atom": 0.5, "dimensions_of_bonding": 3, "is_polar": false, "nearest_neighbours_Å": {"Sn–Te": 2.96, "Ba–Te": 3.56}, "neighbours": {"Ba": "6 Te at 3.56 Å", "Sn": "6 Te at 2.96 to 3.57 Å [SnTe₆ octahedron, uneven bonds, angles 78 to 106°]", "Te1": "6 Sn (3 at 3.13 and 3 at 3.29 Å)", "Te2": "4 Sn (3 at 2.96 to 3.11 and 1 at 3.57 Å) and 1 Ba at 3.56 Å"}, "shortest_distances_of_other_pairs_Å": {"Sn–Sn": 3.86}, "lowest_mixture_of_other_formulas": [{"formula": "SnTe", "space_group": "Fm-3m", "share_of_atoms": 0.733, "formation_energy_eV_per_atom": -0.283, "structure_is_from": "the Materials Project"}, {"formula": "Ba2SnTe5", "space_group": "Pnma", "share_of_atoms": 0.267, "formation_energy_eV_per_atom": -1.176, "structure_is_from": "the Materials Project"}], "energy_above_that_mixture_meV_per_atom": 101}, "notes_on_the_results": {"notes": ["Through its 6 Te, Ba shares edges with 6 Sn, and corners with 12 Sn. Through its 6 Te, Sn shares faces with 2 Sn, edges with 1 Ba and 4 Sn, and corners with 2 Ba and 8 Sn (Sn–Te–Sn 118 to 139°).", "No moments survive from a start with parallel spins."], "on_the_method": {"known_error": "On compounds with a large volume per atom in our tests, it missed measured formation enthalpies by 0.06 eV per atom and volumes by 1.7% on average. Its competing phases and elements may have used any of our builds. Put on one zero, their energies agreed within 0.13 meV per atom in nine of ten, but about one magnetic run in fifty ended in another state."}}, "run_times": {"relaxation_and_ground_state": ["The learned potential PET-MAD, first guess at the structure, which DFT may not use (15 atoms): 12 s on 4 vCPUs (AMD EPYC).", "r²SCAN+rVV10 single point (15 atoms, 20 k-points, spin-polarised): 12 s on 4 vCPUs (AMD EPYC).", "r²SCAN+rVV10 single point, 3 runs (15 atoms): from 4 s (81 k-points, light settings) to 11 s (81 k-points, spin-polarised, light settings) on 16 vCPUs, summing to 25 s.", "r²SCAN+rVV10 relaxation (15 atoms, 81 k-points, 7 steps): 27 s on 16 vCPUs (Intel Xeon).", "r²SCAN+rVV10 single point with band energies (15 atoms, 84 k-points, bands at 90 k-points): 40 s on 16 vCPUs (Intel Xeon).", "r²SCAN+rVV10 single point with density of states (15 atoms, 45 k-points, 360-point k-mesh for the density of states): 11 s on 16 vCPUs (AMD EPYC).", "r²SCAN+rVV10+SOC single point with density of states (15 atoms, 45 k-points, 360-point k-mesh for the density of states): 63 s on 16 vCPUs (Intel Xeon).", "Together these used 46 vCPU-minutes."]}}